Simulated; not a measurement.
{"formula": "Mg2RhIrO6", "space_group": "R3", "property": "magnetocrystalline anisotropy and orbital moments", "method": {"name": "r²SCAN with spin–orbit coupling, by second variation with a local stand-in for r²SCAN's exchange–correlation kernel in the spins' response", "program": "dft", "known_error": "On 20 ferromagnetic metals in our tests, given their measured structures and orders, it had the measured easy direction for 15 and the anisotropy constant within a factor of two for 10, but another order can reverse its sign."}, "notes": ["These values belong to the calculated collinear order, which may well not be the real one, and another order would have others.", "The finest k-mesh has 3,456 points, with 68 empty bands and a smearing of 0.1 eV.", "An element's sites are numbered as they come in the structure.", "The remaining notes are on the crystal's structure and ground state.", "Without a U, r²SCAN can turn an insulating oxide or halide with moments into a metal.", "The magnetic orders were compared without spin–orbit coupling, which is strong on Ir, and can change which is lowest.", "r²SCAN can give a metal moments that are too large, or that the real one lacks, and can choose the wrong order."], "caution": "The crystal's structure or ground state is in some doubt; see the notes after the results.", "structure": {"cell": {"a": 5.107, "c": 13.732}, "sites": [["Mg", "3a", 0, 0, 0], ["Mg", "3a", 0, 0, 0.4987], ["Rh", "3a", 0, 0, 0.2007], ["Ir", "3a", 0, 0, 0.7003], ["O", "9b", 0.0314, 0.3464, 0.7744], ["O", "9b", 0.0361, 0.679, 0.2759]], "relaxed_in": "r²SCAN", "starting_structure": "a calculated one from the Alexandria database"}, "values": {"anisotropy_constant_MJ_per_m3": null}, "ground_state": {"method": "r²SCAN", "program": "dft", "energy_above_hull_meV_per_atom": 90, "magnetic_order": "ferromagnetic"}, "notes_on_the_results": {"notes": ["None of the figures below is given as a value, since it is an oxide or a halide that comes out as a metal, which is often false and then spoils the anisotropy.", "Spin–orbit coupling is added to the collinear state by second variation. In r²SCAN the spin moments within atomic spheres are Rh 0.28, Ir 0.67, O1 0.12, O2 0.11 μB. The net spin moment gives μ₀M = 0.23 T.", "The easy axis comes out as c. Spins at right angles to it, along a, cost 32.06 meV per magnetic atom more, so K = 49.68 MJ/m³, to within about 3.00 from the k-points and their smearing.", "Orbital moments within atomic spheres, in second variation, with the spins along c and then along a, and positive where parallel to the atom's spin: Rh 0.054 and 0.056; Ir 0.186 and 0.167; O1 0.016 and 0.013; O2 0.012 and 0.012 μB.", "The remaining notes are on the crystal's structure and ground state.", "The Rh and Ir ions lie on a symmetry axis and, by a rough count from the net moment, may have their d level partly filled, and no run started from a Jahn–Teller distortion that alternates from ion to ion. So r²SCAN could have missed a gap that needs such a distortion, or an order of the orbitals or charges.", "Spin–orbit coupling takes the ground state's density of states at the Fermi level from 0.29 to 0.16 per eV per atom."]}, "run_times": {"this_property": ["r²SCAN single point with force-theorem magnetic anisotropy, 2 runs (10 atoms, 432 k-points, spin-polarised): 39 s and 1.9 min (3,456-point k-mesh for the non-self-consistent bands) on 16 vCPUs (AMD EPYC).", "pymatgen, Ewald sums of magnetic dipoles: 1 s on 4 vCPUs (AMD EPYC).", "Together these used 40 vCPU-minutes."]}}